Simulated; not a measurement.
{"formula": "Al8SbAs7", "space_group": "F-43m", "property": "surface energy and band edges", "of": {"face": "(3 3 1)", "terminations": ["4 Al, with 4 As at 0.35 Å beneath it as cut", "SbAs3, with Al at 0.24 Å beneath it as cut"]}, "method": {"name": "r²SCAN on a slab", "program": "dft"}, "notes": ["The cut breaks 7.7 Al–As (2.46 to 2.49 Å) and 0.7 Al–Sb (2.59 Å) bonds per nm², for the two new faces together.", "The slab's two sides differ, so its energy and stress are their means, and any pair of numbers is in the order of the terminations.", "The slab is bare and stoichiometric. A learned potential (PET-OMat) chose its cut.", "The values leave out spin–orbit coupling.", "The remaining notes are on the crystal's structure and ground state.", "The gap in r²SCAN is typically 20 to 30% too narrow, by our tests.", "With spin–orbit coupling a gap in r²SCAN is usually too narrow, so it needn't be nearer the real one than the gap without."], "caution": "Some of these results are doubtful; see the notes after them.", "structure": {"cell": {"a": 11.485}, "sites": [["Al", "16e", 0.13, 0.13, 0.13], ["Al", "16e", 0.6246, 0.6246, 0.6246], ["Sb", "4a", 0, 0, 0], ["As", "4b", 0.5, 0.5, 0.5], ["As", "24g", 0.5004, 0.25, 0.25]], "relaxed_in": "r²SCAN", "starting_structure": "an ordered model of a disordered alloy, made by putting other elements into a structure from the Materials Project or the Crystallography Open Database and relaxing it with the learned potential PET-OMat", "slab": {"atoms": 96, "thickness_A": 15.8, "surface_cell": {"a": 8.12, "b": 18.16, "gamma": 77.1}}}, "values": {"mean_surface_energy_J_per_m2": null, "ionisation_energy_eV": null, "electron_affinity_eV": null}, "ground_state": {"method": "r²SCAN", "program": "dft", "energy_above_hull_meV_per_atom": 20, "magnetic_order": "none"}, "notes_on_the_results": {"notes": ["As cut, the slab has an electric field inside, from a polar cut or from charge that passes between its sides, and it wasn't relaxed. Another termination of this face needn't have one. Such a field tilts a slab's levels, and makes its energy depend on its thickness. So its figures are unreliable, and none is given as a value."], "on_the_method": {"known_error": "None applies, since it gives no value."}}, "run_times": {"this_property": ["The learned potential PET-OMat, first guess at the structure, which DFT may not use (16 atoms): 8 s on 4 vCPUs (AMD EPYC).", "The learned potential PET-OMat, screening and relaxations of candidate slabs, 4 runs (at most 128 atoms): from 61 s (1 face) to 4.2 min (7 faces) on 16 vCPUs, summing to 8.9 min.", "r²SCAN single point, 20 runs: from 14 s (48 atoms, 9 k-points, cell with vacuum) to 8.8 min (160 atoms, 16 k-points, cell with vacuum) on 16 vCPUs (AMD EPYC), summing to 39 min.", "r²SCAN single point, 4 runs: from 14 s (16 atoms, 36 k-points) to 36 s (16 atoms, 90 k-points) on 4 vCPUs (AMD EPYC), summing to 93 s.", "r²SCAN relaxation in a fixed cell, 4 runs (4 k-points, cell with vacuum): from 19 s (32 atoms, 6 steps) to 49 s (80 atoms, 5 steps) on 16 vCPUs (AMD EPYC), summing to 2.0 min.", "r²SCAN single point with band energies, 2 runs (cell with vacuum): 46 s (48 atoms, 9 k-points, bands at 16 k-points) and 1.7 min (80 atoms, 6 k-points, bands at 14 k-points) on 16 vCPUs (AMD EPYC).", "r²SCAN single point with band energies, 2 runs (16 atoms, bands at 1 k-point): 8 s (3×3×3 k-mesh) and 12 s (4×4×4 k-mesh) on 4 vCPUs (AMD EPYC).", "HSE06 single point (16 atoms, 4×4×4 k-mesh): 20 s on 16 vCPUs (AMD EPYC).", "HSE06 single point, 2 runs (4 k-points, cell with vacuum): 3.5 min (32 atoms) and 17 min (48 atoms) on 16 vCPUs (AMD EPYC).", "Together these used 20 vCPU-hours.", "These runs were for 6 cuts of its faces together."]}}